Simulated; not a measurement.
{"material": "HfSSe on Sb₂Te₃", "family": "stacked monolayers of unlike semiconductors", "design": {"first": "Sb2Te3", "second": "HfSSe"}, "what": "The band offsets of one monolayer on another. The barrier for an electron is the second sheet's conduction edge less the first's, and for a hole the first's valence edge less the second's. Where a sheet's two faces are of different elements, the one named last faces the other sheet. A polar sheet's free structure may be given either way up. No sheet's stability was tested. Structures are Cartesian, in Å.", "method": "Each free sheet is relaxed in r²SCAN+rVV10 within its structure type, after a rough relaxation in PBEsol. Its band edges against the vacuum are HSE06's, with r²SCAN's shift by spin–orbit coupling. A slightly strained common cell, relaxed in r²SCAN+rVV10, adds the dipole that joining makes. It stands for a twisted or incommensurate stack, on which the spacing and binding depend. The sheets' mixing of states and screening of each other are left out, as are excitons, and an alloy is one ordered cell. All is in VASP, without spin polarisation.", "check_against_measurements": {"summary": "No barrier for electrons was scored against a measurement in this family. Five between dichalcogenides of Mo, W or Pt were missed by 0.07 eV on average (Baranowski 2017, Li 2021, Catanzaro 2023, Zhao 2024, Zhang 2025). The one that was found for another sheet, from MoS₂ into BN, is converted from two measurements for holes that disagree (Xing 2020, Huberich 2026), and the calculation is 1.3 eV under their mean. The barrier for holes failed its check, mostly through doubtful measurements that it missed by up to 2.8 eV, as from WSe₂ into SnS₂ (Zribi 2019). It was 0.4 to 0.5 eV too small into BN from three dichalcogenides (Ulstrup 2019, Sushko 2020, Magorrian 2022), and 0.4 too large from MoSe₂ into PbI₂ (Xiao 2020). From WS₂ into GaS it is 0.97 eV, against 0.58 for stoichiometric GaS and 0.92 for a sulphur-poor film (Lu 2021). The least change below is a guess from those misses. No binding energy was checked.", "properties": {"barrier for electrons": {"bar": "unchecked", "least_change_taken_as_resolved": "0.6 eV"}}, "failed": {"barrier for holes": "an error in a change of 1.12 eV, against a bar of 0.35 and 1.07 for predicting no change, mostly through three doubtful measurements among nine"}}, "caution": "Some of these results are doubtful; see the notes after them.", "first": {"name": "Sb2Te3", "formula": "Sb2Te3", "structure_type": "five planes, like Bi₂Te₃", "edges_against_the_facing_vacuum_eV": {"r2SCAN": {"valence": -5.108, "conduction": -4.169}, "HSE06": {"valence": -5.252, "conduction": -4.156}, "HSE06_with_spin_orbit_shift": {"valence": -5.186, "conduction": -4.468}}, "edges_in_this_cell's_zone": ["0.35 Å⁻¹ from Γ", "Γ"], "gap_eV": 0.718, "least_direct_gap_eV": 0.953, "vacuum_rise_from_far_to_facing_side_eV": 0.0, "before_relaxing": {"symbols": ["Te", "Sb", "Te", "Sb", "Te"], "cell": [[4.245, 0.0, 0.0], [-2.1225, 3.676278, 0.0], [0.0, 0.0, 19.66]], "positions": [[0.0, 0.0, 7.0], [0.0, 2.450852, 8.415], [2.1225, 1.225426, 9.83], [0.0, 0.0, 11.245], [0.0, 2.450852, 12.66]]}, "relaxed": {"symbols": ["Te", "Sb", "Te", "Sb", "Te"], "cell": [[4.262789, 0.0, 0.0], [-2.131394, 3.691684, 0.0], [0.0, 0.0, 21.381159]], "positions": [[0.0, 0.0, 7.0], [0.0, 2.461122, 8.701821], [2.131394, 1.230561, 10.690579], [-0.0, 0.0, 12.679337], [0.0, 2.461122, 14.381159]]}}, "second": {"name": "HfSSe", "formula": "HfSeS", "structure_type": "octahedra, like CdI₂", "edges_against_the_facing_vacuum_eV": {"r2SCAN": {"valence": -6.143, "conduction": -4.984}, "HSE06": {"valence": -6.394, "conduction": -4.838}, "HSE06_with_spin_orbit_shift": {"valence": -6.246, "conduction": -4.835}}, "edges_in_this_cell's_zone": ["Γ", "M"], "gap_eV": 1.411, "least_direct_gap_eV": 2.289, "vacuum_rise_from_far_to_facing_side_eV": 0.069, "before_relaxing": {"symbols": ["S", "Hf", "Se"], "cell": [[3.6465, 0.0, 0.0], [-1.82325, 3.157962, 0.0], [0.0, 0.0, 17.129279]], "positions": [[-0.0, 2.105308, 7.0], [0.0, 0.0, 8.438812], [1.82325, 1.052654, 10.129279]]}, "relaxed": {"symbols": ["S", "Hf", "Se"], "cell": [[3.689182, 0.0, 0.0], [-1.844591, 3.194925, 0.0], [0.0, 0.0, 16.992775]], "positions": [[-0.0, 2.12995, 7.0], [-0.0, 0.0, 8.385896], [1.844591, 1.064975, 9.992775]]}}, "alignment": "type II, with electrons in HfSSe and holes in Sb₂Te₃, 0.49 eV apart", "barriers_from_first_into_second_eV": {"electron": -0.223, "hole": 0.916}, "stack": {"principal_strains": [[-0.0003, -0.0003], [0.0003, 0.0003]], "spacing_A": 3.499, "rigid_binding_meV_per_A2": 14.52, "rise_of_second_sheet_by_the_dipole_eV": 0.145, "before_relaxing": {"symbols": ["Te", "Sb", "Te", "Sb", "Te", "Te", "Sb", "Te", "Sb", "Te", "Te", "Sb", "Te", "Sb", "Te", "S", "Hf", "Se", "S", "Hf", "Se", "S", "Hf", "Se", "S", "Hf", "Se"], "cell": [[7.380866, 0.0, 0.0], [-3.690433, 6.392017, 0.0], [0.0, 0.0, 27.802934]], "positions": [[-0.0, 4.261345, 7.0], [2.460288, 4.261345, 8.701821], [1.230144, 2.130673, 10.690579], [-0.0, 4.261345, 12.679337], [2.460288, 4.261345, 14.381159], [0.0, 0.0, 7.0], [2.460288, 0.0, 8.701821], [-2.460289, 4.261346, 10.690579], [0.0, 0.0, 12.679337], [2.460288, 0.0, 14.381159], [3.690433, 2.130672, 7.0], [-1.230145, 2.130673, 8.701821], [4.920577, 1e-06, 10.690579], [3.690433, 2.130672, 12.679337], [-1.230145, 2.130673, 14.381159], [0.31, 2.300672, 20.802934], [-1.535217, 3.366009, 19.417038], [5.84565, 1.235336, 17.810159], [4.000433, 2.300672, 20.802934], [2.155216, 3.366009, 19.417038], [2.155217, 1.235336, 17.810159], [-1.535217, 5.496681, 20.802934], [0.31, 0.17, 19.417038], [4.000433, 4.431345, 17.810159], [2.155216, 5.496681, 20.802934], [4.000433, 0.17, 19.417038], [0.31, 4.431345, 17.810159]]}, "relaxed": {"symbols": ["Te", "Sb", "Te", "Sb", "Te", "Te", "Sb", "Te", "Sb", "Te", "Te", "Sb", "Te", "Sb", "Te", "S", "Hf", "Se", "S", "Hf", "Se", "S", "Hf", "Se", "S", "Hf", "Se"], "cell": [[7.380866, 0.0, 0.0], [-3.690433, 6.392017, 0.0], [0.0, 0.0, 27.87435]], "positions": [[0.000205, 4.261086, 7.0], [2.460652, 4.261282, 8.702197], [1.231579, 2.128714, 10.689491], [0.000265, 4.261829, 12.680927], [2.452859, 4.261363, 14.38692], [0.000204, 2.9e-05, 7.001758], [2.46049, 0.000546, 8.702081], [-2.462353, 4.261293, 10.690417], [0.001018, -0.00189, 12.676929], [2.463045, -0.011111, 14.38419], [3.690745, 2.130482, 7.000604], [6.150881, 2.129809, 8.702167], [4.921959, 0.001612, 10.689592], [3.690028, 2.131922, 12.676804], [6.15619, 2.141495, 14.378237], [0.309174, 2.302756, 20.872296], [-1.534569, 3.366286, 19.488116], [5.843478, 1.228653, 17.893024], [3.998785, 2.302337, 20.871931], [2.154827, 3.368262, 19.488796], [2.154316, 1.241278, 17.885101], [-1.535798, 5.496783, 20.87435], [0.31109, 0.169314, 19.485796], [4.006373, 4.43183, 17.878878], [2.153428, 5.495196, 20.873034], [3.998782, 0.168133, 19.487698], [0.308406, 4.430888, 17.870897]]}}, "notes_on_the_results": {"warnings": ["One barrier is too near zero for this method to settle the type of alignment."]}, "run_times": ["r²SCAN+rVV10 relaxation of a free sheet in VASP, on 8×8 k-points (5 atoms): 645 s on 16 vCPUs (Intel Xeon).", "r²SCAN and HSE06 bands of a free sheet in VASP, on 12×12 k-points, 2 runs (3 to 5 atoms): 145 to 214 s each on 16 vCPUs (Intel Xeon).", "r²SCAN bands of a free sheet with spin–orbit coupling in VASP, on 24×24 k-points, 2 runs (3 to 5 atoms): 318 to 425 s each on 16 vCPUs (AMD EPYC, Intel Xeon).", "r²SCAN+rVV10 relaxation of a free sheet in VASP, on 9×9 k-points (3 atoms): 1,118 s on 16 vCPUs (AMD EPYC).", "r²SCAN+rVV10 search for the stack's spacing in VASP, on 3×3 k-points (27 atoms): 768 s on 16 vCPUs (AMD EPYC).", "r²SCAN+rVV10 relaxation of the stack in VASP, on 3×3 k-points (27 atoms): 760 s on 16 vCPUs (Intel Xeon).", "r²SCAN+rVV10 energy and dipole of the stack in VASP, on 3×3 k-points (27 atoms): 1,079 s on 16 vCPUs (AMD EPYC).", "r²SCAN+rVV10 energy and dipole of the stack's lower sheet in VASP, on 3×3 k-points (15 atoms): 148 s on 16 vCPUs (AMD EPYC).", "r²SCAN+rVV10 energy and dipole of the stack's upper sheet in VASP, on 3×3 k-points (12 atoms): 217 s on 16 vCPUs (AMD EPYC)."]}